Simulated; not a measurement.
{"formula": "AgAu3Si", "space_group": "Amm2", "property": "Bader charges", "method": {"name": "r²SCAN, with Bader's analysis of the density", "program": "our DFT code", "known_error": "In our tests on over 100 crystals, our DFT code's and VASP's mean charges of an element differed by 0.01 e in the median, and by about 0.3 e at most, in perchlorates, where our DFT code's match a calculation with all the electrons."}, "notes": ["Sites are numbered by element in the order of the structure's list, and are given only where an element's atoms differ by 0.05 e or more.", "A Bader charge is not an oxidation state: in a salt it's usually smaller, and in an alloy it also counts how the atoms share the space.", "Our own script averages the atoms' charges, and gives any maximum of the density on a bond between two like atoms of a non-metal or metalloid to those atoms.", "Electrons between the atoms, as in an electride, count as an atom's unless the density has a maximum there.", "The values leave out spin–orbit coupling."], "values": {"mean_charges_e": {"Ag": 0.23, "Au": -0.45, "Si": 1.11}, "charges_of_unlike_sites_e": {"Ag1": 0.29, "Ag2": 0.17, "Au1": -0.41, "Au2": -0.5, "Au3": -0.43}, "mean_basin_volumes_Å3": {"Ag": 17.9, "Au": 21.3, "Si": 11.2}}, "structure": {"cell": {"a": 2.926, "b": 12.814, "c": 9.915}, "sites": [["Ag", "2a", 0, 0, 0], ["Ag", "2b", 0.5, 0, 0.4961], ["Au", "4d", 0, 0.1087, 0.2902], ["Au", "4d", 0, 0.1091, 0.7004], ["Au", "4e", 0.5, 0.1869, 0.0567], ["Si", "4e", 0.5, 0.2311, 0.8249]], "relaxed_in": "r²SCAN", "starting_structure": "a calculated one from the Alexandria database"}, "ground_state": {"method": "r²SCAN", "program": "our DFT code", "energy_above_hull_meV_per_atom": 110, "magnetic_order": "none"}, "run_times": {"this_property": ["Our DFT code, r²SCAN single point with Bader charges (10 atoms, 450 k-points): 88 s on 4 vCPUs (Intel Xeon)."]}}